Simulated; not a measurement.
{"formula": "SrBi2Ta2O9", "space_group": "Cmc2_1", "property": "point defect", "of": {"defect": "Bi on Sr's site"}, "method": {"name": "HSE06 supercell at one k-point, with the atoms relaxed from where r²SCAN left them after a search in PBEsol, and corrected for its size, with r²SCAN's changes of energy in a larger supercell of 252 atoms", "program": "VASP 6.6.1, with our DFT code for the band gap and the permittivities, and pydefect 0.10.1 for the correction", "known_error": "This sort of defect wasn't checked systematically, but donors' levels deeper than 0.1 eV were 0.3 eV from measured ones on average, and anion vacancies' 0.5 eV; those tests had no larger supercell and no relaxation in the hybrid."}, "notes": ["Charges from +3 to +1 were calculated, in a supercell of 112 atoms whose images lie 11.1 Å apart. There, at one mean-value k-point, away from Γ, VASP relaxed 18 defect structures with PBEsol, and then, with r²SCAN, the best at each charge that the defect held. A relaxation stops, often at its first step in the second functional, once it is predicted to gain under 4 meV more in the first or 8 meV in the second, and that gain is counted. One that runs out of steps may have up to 50 meV left. The size correction (after Kumagai and Oba) uses a static permittivity of 66 to 86 by axis.", "In such a compound of Bi and Ta, HSE06's gap may be too wide as well as too narrow, and the levels' depths err with it."], "caution": "Some of these results are doubtful; see the notes after them.", "values": {"host_band_gap_eV": 3.77, "stable_charges": null, "transition_levels": [{"charges": "+3/+1", "above_valence_band_eV": null, "below_conduction_band_eV": null}, {"charges": "+1/0", "above_valence_band_eV": null, "below_conduction_band_eV": null}]}, "structure": {"cell": {"a": 25.136, "b": 5.553, "c": 5.558}, "sites": [["Sr", "4a", 0, 0.2479, 0], ["Bi", "8b", 0.1999, 0.2819, 0.0865], ["Ta", "8b", 0.0833, 0.2521, 0.4971], ["O", "4a", 0, 0.2068, 0.4828], ["O", "8b", 0.0675, 0.491, 0.7453], ["O", "8b", 0.0836, 0.0132, 0.2252], ["O", "8b", 0.1567, 0.317, 0.4772], ["O", "8b", 0.2502, 0.0203, 0.2954]], "relaxed_in": "r²SCAN", "starting_structure": "a measured one from the Crystallography Open Database"}, "ground_state": {"method": "r²SCAN", "program": "our DFT code", "energy_above_hull_meV_per_atom": 0, "magnetic_order": "none"}, "notes_on_the_results": {"notes": ["VASP then relaxed the perfect cell and two of the defect's structures in HSE06, on the same lattice. The perfect cell's atoms moved by up to 0.05 Å, which gained 0.14 eV, and the defect's structures were given the same moves beforehand. The valence-band top is the perfect cell's highest level, moved by r²SCAN's step from its k-point to the true top. The gap of 3.77 eV is HSE06's by our DFT code on r²SCAN's structure, plus the 0.02 eV by which relaxing widened it at the cell's k-point. These values leave out spin–orbit coupling, which narrows the ground state's gap by 0.02 eV.", "The study in r²SCAN has these doubts. At a charge of +3, but for the move of the valence-band top to HSE06's, holes are bound hardly more deeply than in the perfect crystal, if at all, and may lie on the host. So that charge isn't counted. Whether a charge more positive than +1 is stable isn't known, since that turns on an energy that this method can't give. No charge more negative than +1 was calculated. The defect may rearrange again to take more carriers, so which of those are stable isn't known. The hybrid started only from its structures, so a level beside a charge of +3 and 0 isn't settled here either.", "With r²SCAN, VASP also relaxed the states that are stable or nearly so in a larger supercell, of 252 atoms whose images lie 15.1 Å apart, and corrected them likewise. That changed their energies by +0.25 eV at +3 and +0.01 eV at +1. HSE06 wasn't run in that cell, and its energies at those charges are given the same changes.", "As the Fermi level rises through the gap, the defect's charge seems to go from +3 to +1, then 0. (+3/+1) isn't settled: at a charge of +2, not every starting structure settled in the search for a distortion that traps its electron. Whatever that state's energy, the charges +3 and +1 cross 0.56 eV above the valence-band top and 3.21 eV below the conduction-band bottom. The charge of +1 may not be stable at all, since the state at a charge of +2 may lie lower. (+1/0) isn't settled: at a charge of 0, its electron might trap itself in so polar a crystal, and no distortion that would trap it was calculated. It isn't known whether the defect can turn negative.", "Counting from the valence-band top, the study from r²SCAN's energies, in HSE06's gap of 3.75 eV on r²SCAN's structure, has (+3/+1) unsettled at 0.67 eV; (+1/0) not settled. Not all of that study's levels are settled.", "At a charge of +3, it has 9 O at 2.22 to 3.17 Å, where Sr had 12 O at 2.52 to 3.03 Å, and lies 0.3 Å off the site. At a charge of +1, it has 9 O at 2.27 to 3.10 Å, where Sr had 12 O at 2.52 to 3.03 Å, and lies 0.3 Å off the site.", "The defect's own relaxation in HSE06 gained 0.11 eV at +3 and 0.02 eV at +1.", "Not every starting structure settled in the search for a distortion that traps an electron at a charge of +3, so a lower state at a charge of +2 may have been missed.", "Places off the site weren't searched at a charge of +3, and so small an ion may lie lower at one. Only the nearest neighbours are listed, so longer bonds may be left out.", "The remaining notes are on the crystal's structure and ground state.", "Without spin–orbit coupling, a wide gap in r²SCAN of an oxide of Bi is typically within about 10% of the measured edge of absorption."]}, "run_times": {"this_property": ["Our DFT code, r²SCAN single point (28 atoms, 36 k-points): 13 s on 4 vCPUs (AMD EPYC).", "Our DFT code, HSE06 single point with band energies (28 atoms, 36 k-points, bands at 3 k-points): 3.7 min on 16 vCPUs (AMD EPYC).", "Our DFT code, r²SCAN single point with band energies (28 atoms, 72 k-points, bands at 4 k-points): 10 s on 16 vCPUs (AMD EPYC).", "Our DFT code, r²SCAN DFPT Γ-point phonons, permittivity and Born charges with their ground state (28 atoms, 48 k-points, further k-points of its own for the field's response): 2.9 min on 16 vCPUs (AMD EPYC).", "pydefect, finite-size charge corrections, 31 runs: 2 to 5 s each on 4 vCPUs, summing to 77 s.", "Its runs, timed or not, include those on the perfect crystal, and the semilocal search for the defect's structures."]}}